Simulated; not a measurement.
{"formula": "KNa2Ag3P2", "space_group": "R-3m", "property": "relaxed structure and formation energy", "method": {"name": "r²SCAN", "program": "dft", "known_error": "On compounds other than oxides and halides in our tests, it missed measured formation enthalpies by 0.06 eV per atom and volumes by 1.6% on average. Its competing phases and elements may have used any of our builds. Put on one zero, their energies agreed within 0.13 meV per atom in nine of ten, but about one magnetic run in fifty ended in another state."}, "notes": ["A learned potential took the relaxation's first steps, and DFT finished it. No distortion of lower symmetry was looked for, except any that an order of spins or orbitals brings, so the crystal may be unstable against one.", "The hull is built from a list of measured and predicted phases of these elements, in the same method. Most of those were relaxed by a learned potential and then loosely by DFT, which in a few left the potential's cell as it was.", "In our tests the cohesive energies of 22 transition metals missed by 0.4 eV per atom on average, and a compound carries its elements' errors in proportion.", "The formation energy is relative to bcc K, bcc Na, fcc Ag and black P (measured enthalpies usually start from red P or else from white P, which lies higher).", "Our list of phases has no other structure of this formula, so none was compared."], "values": {"formation_energy_eV_per_atom": -0.374, "energy_above_hull_meV_per_atom": 0, "cohesive_energy_eV_per_atom": 2.67, "band_gap_eV": 0.88, "gap_is_direct": false, "least_direct_gap_eV": 0.94, "density_g_per_cm3": 4.22, "volume_Å3_per_atom": 23.13, "magnetic_order": "none", "dimensions_of_bonding": 3, "is_polar": false, "nearest_neighbours_Å": {"Ag–P": 2.46, "Na–P": 2.93, "K–Na": 3.58}, "neighbours": {"K": "6 Na at 3.58 Å, 6 P at 3.60 Å and 6 Ag at 3.70 Å", "Na": "4 P (1 at 2.93 and 3 at 3.27 Å), 6 Ag at 3.40 Å and 3 K at 3.58 Å", "Ag": "2 P at 2.46 Å (180° apart), 4 Ag at 2.84 Å, 4 Na at 3.40 Å and 2 K at 3.70 Å", "P": "3 Ag at 2.46 Å, 4 Na (1 at 2.93 and 3 at 3.27 Å) and 3 K at 3.60 Å"}, "shortest_distances_of_other_pairs_Å": {"Na–Na": 3.76}, "lowest_mixture_of_other_formulas": [{"formula": "Na2AgP", "space_group": "Cmcm", "share_of_atoms": 0.5, "formation_energy_eV_per_atom": -0.433, "structure_is_by_analogy": true}, {"formula": "K3Ag3P2", "space_group": "R-3m", "share_of_atoms": 0.2, "formation_energy_eV_per_atom": -0.412, "structure_is_by_analogy": true}, {"formula": "Ag", "share_of_atoms": 0.175}, {"formula": "K2P3", "space_group": "Fddd", "share_of_atoms": 0.125, "formation_energy_eV_per_atom": -0.568, "structure_is_from": "the Materials Project"}], "energy_above_that_mixture_meV_per_atom": -4}, "structure": {"cell": {"a": 5.671, "c": 19.927}, "sites": [["K", "3a", 0, 0, 0], ["Na", "6c", 0, 0, 0.4057], ["Ag", "9d", 0.5, 0, 0.5], ["P", "6c", 0, 0, 0.2587]], "relaxed_in": "r²SCAN", "before_relaxation": {"source": "a calculated one, made by putting other elements into a structure from the Materials Project or the Crystallography Open Database and relaxing it with the learned potential PET-OMat", "space_group": "R-3m", "cell": {"a": 5.801, "c": 19.736}, "sites": [["K", "3a", 0, 0, 0], ["Na", "6c", 0, 0, 0.4069], ["Ag", "9d", 0.5, 0, 0.5], ["P", "6c", 0, 0, 0.2579]]}}, "notes_on_the_results": {"notes": ["Through its 4 P, Na shares edges with 3 Na, and corners with 6 Na (Na–P–Na 120°). That count leaves out K and Ag.", "The relaxed crystal is itself among the listed phases, one built by analogy with a form of KNa₂Cu₃P₂.", "No moments survive from a start with parallel spins.", "The band gap is indirect, from the zone-boundary point k = (0, 0, 1.5) to the zone-boundary point k = (0, 0.5, 1). The least direct gap lies at the zone-boundary point k = (0, 0, 1.5). Here k is in the reciprocal axes of the conventional cell.", "At its size, the gap in r²SCAN is typically 20 to 40% too narrow, by our tests, and can be under half the real one."]}, "run_times": {"relaxation_and_ground_state": ["The learned potential PET-MAD, first guess at the structure, which DFT may not use (8 atoms): 12 s on 4 vCPUs (AMD EPYC).", "r²SCAN single point, 3 runs (8 atoms): from 9 s (256 k-points) to 14 s (245 k-points) on 4 vCPUs (Intel Xeon), summing to 35 s.", "r²SCAN relaxation (8 atoms, 108 k-points, 5 steps): 14 s on 4 vCPUs (Intel Xeon).", "r²SCAN single point with band energies, 3 runs (8 atoms, 196 k-points): from 7 s (bands at 6 k-points) to 16 s (bands at 91 k-points) on 4 vCPUs (Intel Xeon), summing to 35 s.", "Together these used 6.4 vCPU-minutes."]}}